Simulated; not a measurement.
{"defect": "a vacancy of O", "place": "4.4 Å from the electrode's outer plane at interface 1, in the monoclinic HfO₂", "stack": "monoclinic HfO₂(001) between TaN(001) electrodes", "series": ["A vacancy of O (3-fold in the interior), in a stack of monoclinic HfO₂(001) between TaN(001) electrodes, by its depth"], "model": "The clean cell has 310 atoms and an area of 132 Å², with sides of 11.5 and 11.6 Å. It repeats the electrode and the oxide with no vacuum, so it's a shorted capacitor with two interfaces, whose outer planes of metal are 19.0 Å apart. The electrode is 5 atomic planes of stoichiometric rock-salt TaN(001). It's strained by +3.4% and +2.0% in the plane, to fit the oxide, which has r²SCAN's lattice. The oxide has its exact formula, with no further oxygen for the electrode. From interface 1 to 2, its planes of 10 cations have 12, 18, 20, 20, 20, 19 and 11 O atoms before, between and after them. The electrode has drawn O outwards, so that the oxide's outer layers are rebuilt and have O vacancies of their own. The learned potential PET-MAD annealed its faces from 2200 K, with springs that kept the electrode whole and the layers from mixing. r²SCAN took the lowest of 2 such stacks, tried 28 local disturbances on it (none of the last round lowered it by over 0.06 eV), and relaxed its atoms and period. It is one model, and a real interface has many structures. ", "method": "Plane-wave PAW DFT, with waves that fade out about a cutoff of 510 eV and end at 561, a shifted 2×2×1 k-mesh and 0.2 eV of Gaussian smearing, extrapolated to none. The meta-GGA r²SCAN and the screened hybrid HSE06 each relaxed all the atoms, and the meta-GGA LAK is a single point on r²SCAN's structures. Each functional's last run had a search for lower electronic states, and a free spin unless a note says otherwise. A hybrid gives the oxide the widest gap of these, and is the least suited to the metal. The learned potential PET-MAD relaxed 8 starts at this site. r²SCAN relaxed 2 of the resulting forms and the unrelaxed site, and then the lowest with its ions moved as for a higher and a lower charge. HSE06 began from r²SCAN's lowest, from any near rival of another charge, from the unrelaxed site, and with those moves if a level lay near the Fermi level. Before r²SCAN's lowest form was chosen, another learned potential relaxed 64 distortions of the best so far, which gave no new form to try. The lattice is the clean stack's. Every formation energy includes r²SCAN's step to a 4×4×1 mesh, which is +0.00 eV. The oxide's band edges are its bulk's in the same functional, lined up by the potential at its inner atoms. The cell is neutral, so any charge on the defect comes from the electrodes, whose Fermi level sets it. Every value is for this cell's 7.5 × 10¹³ defects per cm², with no correction to a lone defect. Inside the oxide that density favours smaller charges, lowers a positive defect's levels and raises a negative one's. No value has vibrations or temperature.", "known_errors": "Against 10 measured barriers for electrons, in stacks with stoichiometric interfaces, HSE06 was 1.34 eV off on average (42% of their size), mostly too low. That failed our check, as it did no better between like cases than predicting no change. Against 8 measured barriers for electrons, in stacks with oxidised interfaces, HSE06 was 0.80 eV off on average (25% of their size), mostly too low. That failed our check, as it did no better between like cases than predicting no change. A defect's shift of the barrier had the measured sign in 9 of 9 cases in HSE06, as a median over sites, though 7 of those medians were under 0.1 eV. No formation energy or size of a shift was checked. Where this model's barriers differ from a real gate's, a defect inside the oxide can take another charge there, and its energy differs by about its charge times that. In r²SCAN, doubling the cell's area (at one k-point) lowered the formation energies of charged defects inside the oxide by 0.07 to 0.21 eV in HfO₂ (four cases, averaging 3.5% of their mean size) and by 0.4 to 0.5 eV in SiO₂ (three, 23%). It moved two in amorphous Al₂O₃ by −0.1 and +0.7 eV, the second of which had rebuilt the small cell's glass, and two at an interface by up to 0.06 eV. A harder search, from other random starts, agreed within 0.02 eV in 22 of 23 sampled cases, and lowered one O vacancy in a glass by 1.4 eV (23%). Both used only PET-MAD. Further starts from another learned potential lowered 5 of 50 cases by over 0.1 eV, by a median of 0.4 eV (19%) and up to 4.8, and the method says whether this case had those. No search annealed, so a lower form can still be missed, above all in a glass.", "notes": ["The clean oxide has filled states of its own in its gap, 0.5 eV under the Fermi level in r²SCAN.", "In LAK and r²SCAN the program warned that some Bader basins are unstable, as they can be in a metal, so those atoms' charges are less sure."], "conventions": "A formation energy exchanges atoms with O₂ molecules. Edges and peaks count from the Fermi level, and the near atoms' places from the defect, with z rising through the oxide from interface 1 to 2. The barrier runs from the Fermi level to the oxide's conduction edge, and HSE06's is for its own relaxed stack. The bands' shift fades towards a far electrode because the two are shorted. The barrier's shift follows that of the bands back to the nearer interface, and a positive one raises the electrode's effective work function. A peak is one in the density of Kohn–Sham states on the oxide's atoms near the defect, between −5 and +2.8 eV, and isn't a charge transition level. An orbital of both spins that lay wholly on those atoms would count as two states. The energy of moving this site's O atom elsewhere is the vacancy's formation energy plus that of the O in its new place, in a separate cell with r²SCAN's structure, so the two don't interact. A negative scavenging energy means that the electrode's interior would take it. An O that is added at the interface often takes another's site and pushes that one along it or into the oxide, so its energy depends on this model's structure.", "the_site_in_the_clean_stack_in_r²SCAN": [{"atom": "O161", "bonds_angstrom": ["Hf 2.00", "Hf 2.14", "Hf 2.16"], "bader_charge": -1.35}], "formation_energy_eV": {"HSE06": 6.49, "LAK": 6.67, "r²SCAN": 6.75}, "scavenging_energies_eV": {"between the electrode's inner atoms": {"HSE06": 4.43, "LAK": 4.54, "r²SCAN": 4.45}, "in a vacancy of N that the electrode already has": {"HSE06": 4.02, "LAK": 4.48, "r²SCAN": 4.04}}, "shift_of_that_barrier_eV": {"HSE06": -0.01, "LAK": -0.01, "r²SCAN": -0.01}, "agreement_of_the_functionals": {"formation_energy": "the same sign in all, with a spread of 0.26 eV, or 4% of its mean size", "shift_of_the_barrier": "within 0.02 eV of zero in all, with a spread of 0.00 eV"}, "relaxed_structure": {"HSE06": {"bonds_angstrom": {"Hf175": {"O185": 2.0, "O190": 2.11, "O169": 2.13, "O160": 2.15, "O191": 2.17, "Hf141": 3.65}, "Hf176": {"O182": 2.07, "O167": 2.1, "O186": 2.13, "O197": 2.15, "O156": 2.17, "O191": 2.33}, "Hf141": {"O155": 2.02, "O140": 2.14, "O131": 2.16, "N113": 2.25, "O156": 2.28, "O137": 2.73, "Hf175": 3.65}}, "distances_across_the_vacancy_angstrom": {"Hf175–Hf176": {"now": 3.42, "clean": 3.45}, "Hf176–Hf141": {"now": 3.64, "clean": 3.63}, "Hf175–Hf141": {"now": 3.65, "clean": 3.74}}, "largest_move_of_a_host_atom_angstrom": {"within 5 Å": 0.16, "beyond": 0.03}, "near_atoms_angstrom": {"Hf175": [1.53, 0.69, 1.03], "Hf141": [0.14, -0.97, -1.91], "Hf176": [-1.61, 1.26], "O156": [-1.13, -2.04, -0.35], "O191": [0.08, 0.25, 2.58], "O160": [1.05, 2.44, -0.13], "O131": [-0.51, 1.03, -2.42], "O185": [2.01, -1.12, 1.7], "O152": [-2.31, 1.84, -0.76], "O155": [2.07, -0.5, -2.23], "O182": [-2.41, 1.18, 1.76], "Hf146": [-0.56, 2.83, -1.46], "O186": [-0.71, -2.3, 2.29], "O169": [3.36, 1.22, 0.08], "O137": [-2.55, -1.03, -2.39], "O190": [1.56, 2.34, 2.34], "O167": [-3.46, -1.17, 0.42], "O140": [0.69, -2.99, -2.34], "O197": [-2.68, -0.98, 3.1], "N113": [-0.2, -0.95, -4.14]}}, "r²SCAN": {"bonds_angstrom": {"Hf175": {"O185": 1.99, "O190": 2.11, "O169": 2.13, "O160": 2.15, "O191": 2.18, "Hf141": 3.64}, "Hf176": {"O182": 2.07, "O167": 2.1, "O186": 2.13, "O197": 2.15, "O156": 2.17, "O191": 2.31}, "Hf141": {"O155": 2.03, "O140": 2.14, "O131": 2.16, "O156": 2.26, "N113": 2.26, "O137": 2.72, "Hf175": 3.64}}, "distances_across_the_vacancy_angstrom": {"Hf175–Hf176": {"now": 3.42, "clean": 3.45}, "Hf176–Hf141": {"now": 3.62, "clean": 3.61}, "Hf175–Hf141": {"now": 3.64, "clean": 3.73}}, "largest_move_of_a_host_atom_angstrom": {"within 5 Å": 0.16, "beyond": 0.03}}}, "electrons": {"HSE06": {"oxide_edges_nearest_the_defect_in_the_clean_stack_eV": {"valence": -4.76}, "those_edges_as_the_layer_of_defects_shifts_them_eV": {"valence": -4.77, "conduction": 0.91}, "peaks_that_it_adds_in_that_gap": [{"eV": -1.51, "state": "filled", "states_on_the_near_atoms": 1.7, "mostly_on": ["Hf175", "Hf141", "Hf176"]}], "bader_electrons_gained_by_the_electrode": -0.01, "bader_charges": {"Hf175": 1.98, "Hf176": 2.54, "Hf141": 2.45}, "their_changes_from_the_clean_stack": {"Hf175": -0.77, "Hf176": -0.24, "Hf141": -0.24}, "spin_on_the_near_atoms_muB": 0.0, "shift_of_the_oxide's_bands_eV_by_distance_from_that_interface": {"4 Å": -0.01, "8 Å": -0.01, "10 Å": -0.01, "13 Å": 0.0, "15 Å": 0.0}}, "LAK": {"oxide_edges_nearest_the_defect_in_the_clean_stack_eV": {"valence": -4.14}, "those_edges_as_the_layer_of_defects_shifts_them_eV": {"valence": -4.14}, "peaks_that_it_adds_in_that_gap": [{"eV": -1.36, "state": "filled", "states_on_the_near_atoms": 1.7, "mostly_on": ["Hf175", "Hf141", "Hf176"]}], "bader_electrons_gained_by_the_electrode": -0.02, "bader_charges": {"Hf175": 1.95, "Hf176": 2.54, "Hf141": 2.45}, "their_changes_from_the_clean_stack": {"Hf175": -0.8, "Hf176": -0.24, "Hf141": -0.25}, "spin_on_the_near_atoms_muB": 0.0, "shift_of_the_oxide's_bands_eV_by_distance_from_that_interface": {"4 Å": 0.0, "8 Å": 0.0, "10 Å": -0.01, "13 Å": 0.0, "15 Å": 0.0}}, "r²SCAN": {"oxide_edges_nearest_the_defect_in_the_clean_stack_eV": {"valence": -3.96}, "those_edges_as_the_layer_of_defects_shifts_them_eV": {"valence": -3.97, "conduction": 0.61}, "peaks_that_it_adds_in_that_gap": [{"eV": -1.17, "state": "filled", "states_on_the_near_atoms": 1.7, "mostly_on": ["Hf175", "Hf141", "Hf176"]}], "bader_electrons_gained_by_the_electrode": -0.02, "bader_charges": {"Hf175": 1.97, "Hf176": 2.48, "Hf141": 2.39}, "their_changes_from_the_clean_stack": {"Hf175": -0.74, "Hf176": -0.25, "Hf141": -0.26}, "spin_on_the_near_atoms_muB": 0.0, "shift_of_the_oxide's_bands_eV_by_distance_from_that_interface": {"4 Å": 0.0, "8 Å": 0.0, "10 Å": -0.01, "13 Å": 0.0, "15 Å": 0.0}}}, "run_times": ["search of the defect's forms with the learned potential PET-MAD, 5 runs (309 to 311 atoms): 215 to 1,185 s each on 16 vCPUs (AMD EPYC).", "relaxation with r²SCAN (310 atoms): 14 s on one H200.", "single point with r²SCAN, 12 runs (309 to 311 atoms): 510 to 3,024 s each on 32 vCPUs (AMD EPYC, Intel Xeon).", "relaxation with r²SCAN, 27 runs (309 to 311 atoms): 378 to 2,241 s each on 32 vCPUs (AMD EPYC, Intel Xeon).", "relaxations with a learned potential, and not DFT, 5 runs (309 to 311 atoms): 15 to 17 s each on one shared H100.", "single point with HSE06, 7 runs (309 to 311 atoms): 286 to 397 s each on one H200.", "relaxation with HSE06, 4 runs (309 to 310 atoms): 82 to 190 s each on one H200.", "single point with LAK, 6 runs (309 to 311 atoms): 2,323 to 7,977 s each on 32 vCPUs (AMD EPYC, Intel Xeon).", "survey of an interstitial's places with the learned potential PET-MAD, 2 runs (311 atoms): 265 to 374 s each on 16 vCPUs (AMD EPYC).", "single point with PBEsol, 5 runs (309 to 311 atoms): 1,035 to 2,249 s each on 32 vCPUs (AMD EPYC, Intel Xeon)."]}